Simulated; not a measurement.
{"formula": "K3PmBi2Se6", "space_group": "C2/m", "property": "electric field gradients and quadrupole couplings", "method": {"name": "r²SCAN+rVV10", "program": "our DFT code", "known_error": "In our tests on 74 crystals, 83 quadrupole couplings of various elements lay typically 10% from the measured ones, and within 25% four times in five, though small ones can be far off."}, "notes": ["The gradients are for atoms at rest. Vzz is the tensor's principal value of largest size. A coupling is the size of eQVzz/h, for the isotope's tabulated quadrupole moment Q (Stone, IAEA, INDC(NDS)-0833, 2021, and for Bi arXiv:2503.19488). A site's number counts its element's sites in the structure's order. The gradients are calculated with harder PAW data than usual, which can change the gradients at elements other than Bi by about a tenth.", "Spin–orbit coupling is left out, which can move the gradients at and beside Bi. In our tests it moved some heavy elements' by next to nothing, and Bi's in Bi₂Se₃ by over half.", "Any hyperfine field from the 4f moments of Pm is left out.", "The remaining notes are on the crystal's structure and ground state.", "Pm is calculated as trivalent, with its 4f electrons held in the core, so their moment and levels are left out. Its PAW file is pslibrary's, regenerated with an added f projector that was set by agreement with VASP.", "Without spin–orbit coupling, the gap in r²SCAN+rVV10 of a compound of Pb, Bi or Po can be far wider than the real one, as it is in PbTe and Bi₂Te₃.", "With spin–orbit coupling a gap in r²SCAN+rVV10 is usually too narrow, so it needn't be nearer the real one than the gap without.", "The ground state's values with spin–orbit coupling are our DFT code's without it, plus the changes that VASP finds in r²SCAN, since our DFT code can't add it with our PAW files that hold 4f electrons in the core."], "caution": "The crystal's structure or ground state is in some doubt; see the notes after the results.", "values": {"sites": {"K1": {"Vzz_1e21_V_per_m2": -1.21, "asymmetry": 0.16, "isotope": "39K", "quadrupole_coupling_size_MHz": 1.76, "highest_NQR_line_MHz": 0.886}, "K2": {"Vzz_1e21_V_per_m2": -1.18, "asymmetry": 0.1, "isotope": "39K", "quadrupole_coupling_size_MHz": 1.72, "highest_NQR_line_MHz": 0.86}, "Pm": {"Vzz_1e21_V_per_m2": null}, "Bi": {"Vzz_1e21_V_per_m2": -2.32, "asymmetry": 0.01, "Vzz_axis": "at 56° to its shortest bond (to Se)", "isotope": "209Bi", "quadrupole_coupling_size_MHz": 23.7, "highest_NQR_line_MHz": 3.95}, "Se1": {"Vzz_1e21_V_per_m2": -13.7, "asymmetry": 0.08}, "Se2": {"Vzz_1e21_V_per_m2": -13.7, "asymmetry": 0.1}}}, "structure": {"cell": {"a": 7.401, "b": 12.82, "c": 7.979, "beta": 108}, "sites": [["K", "2a", 0, 0, 0], ["K", "4g", 0, 0.332, 0], ["Pm", "2d", 0, 0.5, 0.5], ["Bi", "4h", 0, 0.1666, 0.5], ["Se", "4i", 0.2385, 0, 0.7149], ["Se", "8j", 0.2379, 0.3334, 0.7144]], "relaxed_in": "r²SCAN+rVV10", "starting_structure": "a calculated one from the Alexandria database"}, "ground_state": {"method": "r²SCAN+rVV10", "program": "our DFT code", "energy_above_hull_meV_per_atom": 0, "magnetic_order_without_4f_moments": "none"}, "notes_on_the_results": {"notes": ["In 10²¹ V/m², Vzz comes out as +3.35 (asymmetry 0.05) at Pm. That isn't given as a value, since the 4f electrons are frozen as a round shell, which leaves out their own gradient.", "By Löwdin's projections, Bi's p orbital along the axis of Vzz holds 0.76 electrons, and the two across it 0.74 each on average. These counts move charge from anions to cations, so they compare only between sites with like neighbours, and to about 0.03 electron. In our tests an imbalance of under 0.2 electron followed the gradient poorly.", "The remaining notes are on the crystal's structure and ground state.", "The ground state's band edges weren't searched for again with spin–orbit coupling, so its gap with that may be too wide."]}, "run_times": {"this_property": ["Our DFT code, r²SCAN+rVV10 single point with electric field gradients (12 atoms, 108 k-points, 800 eV cutoff): 28 s on 16 vCPUs (Intel Xeon).", "Our DFT code, r²SCAN+rVV10 single point (12 atoms, 108 k-points): 10 s on 16 vCPUs (AMD EPYC).", "Together these used 10 vCPU-minutes."]}}